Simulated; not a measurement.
{"formula": "CeVO4F", "space_group": "C2/m", "property": "refractive index and optical absorption", "method": {"name": "r²SCAN by independent particles, moved to HSE06's gap, without excitons, local fields, phonons or spin–orbit coupling", "program": "dft", "known_error": "In our tests on 54 crystals with direct gaps over 1.2 eV, it missed the refractive index measured below the gap by 3% on average, while Abbe numbers were about a quarter too high, and absorption near the edge was often only half the measured."}, "notes": ["r²SCAN misplaces the f levels of Ce, so the transitions from or to them are unreliable.", "The onsets share the error of HSE06's gap. In our three tests on gaps that end in an empty f level, HSE06 without spin–orbit coupling lay 0 to 1.1 eV above the measured optical gap.", "The remaining notes are on the crystal's structure and ground state.", "The gap in r²SCAN is typically 20 to 30% too narrow, by our tests."], "caution": "Some of these results are doubtful; see the notes after them.", "values": {"refractive_index_at_long_wavelengths": 2.09, "electronic_permittivity": 4.39, "refractive_index_at_589_nm": 2.22, "refractive_index_at_589_nm_by_polarisation": {"along b": 2.15, "at 17° from a": 2.22, "at 34° from c": 2.29}, "birefringence_at_long_wavelengths": 0.115, "birefringence_at_589_nm": 0.139, "abbe_number": 9.6, "onset_of_direct_absorption_at_1_per_μm_eV": 3.15, "onset_above_band_gap_eV": 0.18, "onset_of_direct_absorption_at_10_per_μm_eV": 3.25, "direct_absorption_at_589_nm_per_μm": 0, "efficiency_of_an_ideal_solar_cell_0.5_μm_thick_by_direct_absorption_percent": 3.0}, "structure": {"cell": {"a": 9.414, "b": 7.16, "c": 6.767, "beta": 107.69}, "sites": [["Ce", "4i", 0.2157, 0, 0.1173], ["V", "4i", 0.3496, 0, 0.7178], ["O", "4i", 0.2558, 0, 0.4637], ["O", "4i", 0.4647, 0, 0.2415], ["O", "8j", 0.2005, 0.3157, 0.1515], ["F", "4i", 0.018, 0, 0.8266]], "relaxed_in": "r²SCAN", "starting_structure": "a calculated one from the Alexandria database"}, "ground_state": {"method": "r²SCAN", "program": "dft", "energy_above_hull_meV_per_atom": 0, "magnetic_order": "none"}, "notes_on_the_results": {"notes": ["Every transition is moved up by 1.34 eV, which makes the least direct gap 3.03 eV, as in HSE06. The band gap in HSE06 is 2.98 eV, and without phonons nothing is absorbed between the two.", "The transition across r²SCAN's least direct gap, at Γ, is forbidden or nearly so: its Kane energy 2|p|²/m is under 0.01 eV. No transition at that point up to 3.0 eV higher has a mean Kane energy of 1 eV.", "The polarisations' onsets lie close together: their spread, from where one reaches 1 per μm to where all do, is 0.02 eV.", "Up to 10 eV, the mean ε₂, smoothed by 0.1 eV, has peaks of 4.4 at 3.5 eV, 3.8 at 6.1 eV, 3.9 at 7.1 eV and 4.0 at 8.6 eV.", "Sunlight (AM1.5G) offers 2.0 mA/cm² above the band gap of 2.98 eV, of which a film 500 nm thick on a mirror, with no reflection at its front, absorbs 1.2 by direct transitions. With only the radiative loss of a perfect absorber with that gap, a film's efficiency would be 3.0%.", "Spin–orbit coupling, which is left out, narrows the least direct gap by 0.08 eV, and may move the onsets by as much."]}, "run_times": {"this_property": ["HSE06 single point with band energies (14 atoms, 48 k-points, bands at 5 k-points): 89 s on 16 vCPUs (Intel Xeon).", "r²SCAN single point with independent-particle optics (14 atoms, 84 k-points, 136 bands, k·p interpolation between the k-points): 2.0 min on 4 vCPUs (Intel Xeon).", "r²SCAN single point with independent-particle optics (14 atoms, 84 k-points, 1 k-point for the optics, 55 empty bands): 40 s on 4 vCPUs (Intel Xeon).", "Together these used 34 vCPU-minutes."]}}